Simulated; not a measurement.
{"formula": "Na2SiP2", "space_group": "Ibam", "property": "band gap", "method": {"name": "HSE06, without phonons or spin–orbit coupling, but for the values that name the coupling", "program": "dft", "known_error": "In our tests on 150 semiconductors to which it gave 1 to 4 eV, HSE06 missed the measured gap by 0.3 eV on average, and was up to about 1 eV too narrow in ionic ones."}, "notes": ["HSE06's band edges were sought on its k-mesh, at points where the ground state's bands lie at or near their edges, and where its own levels pointed to a narrower gap. So a place that symmetry doesn't fix is usually taken from those bands, and is only rough.", "Coordinates of k are in the reciprocal axes of the conventional cell."], "structure": {"cell": {"a": 6.349, "b": 11.446, "c": 5.985}, "sites": [["Na", "8j", 0.1499, 0.3564, 0], ["Si", "4a", 0, 0, 0.25], ["P", "8j", 0.1878, 0.1049, 0]], "relaxed_in": "r²SCAN", "starting_structure": "a calculated one, made by putting other elements into a structure from the Materials Project or the Crystallography Open Database and relaxing it with the learned potential PET-OMat"}, "values": {"band_gap_eV": 1.57, "gap_type": "indirect", "valence_top_at": "near k = (0.54, 0, 0)", "conduction_bottom_at": "near k = (0, 1, 0.25)", "least_direct_gap_eV": 2.03, "least_direct_gap_at": "zone-boundary point k = (0, 1, 0)", "band_gap_with_spin_orbit_eV": 1.57}, "ground_state": {"method": "r²SCAN", "program": "dft", "energy_above_hull_meV_per_atom": 0, "band_gap_eV": 1.16, "magnetic_order": "none"}, "notes_on_the_results": {"notes": ["Spin–orbit coupling doesn't change the gap in r²SCAN on this structure, and so is taken not to change HSE06's."]}, "run_times": {"this_property": ["HSE06 single point with band energies (10 atoms, 75 k-points, bands at 6 k-points): 15 s on 16 vCPUs (Intel Xeon).", "r²SCAN+SOC single point with band energies (10 atoms, 48 k-points, with a search for the band edges over many further k-points): 8 s on 16 vCPUs (Intel Xeon).", "Together these used 6.1 vCPU-minutes.", "Of these, the runs added for a study of the band edges with spin–orbit coupling (methods run: r²SCAN+SOC) used 2.1 vCPU-minutes.", "A calculation may also rest on runs that weren't added for it."]}}